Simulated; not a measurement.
{"formula": "SrBi2O6", "space_group": "P-31m", "property": "point defect", "of": {"defect": "interstitial Sr"}, "method": {"name": "r²SCAN supercell at one k-point, searched from several starting structures in PBEsol, relaxed in VASP, given its energies by single points in our DFT code, corrected for its size, and set against HSE06's band edges", "program": "VASP 6.6.1 for the supercells' structures, with our DFT code for their energies, our DFT code for the band edges and the permittivity, and pydefect 0.10.1 for the correction", "known_error": "This sort of defect wasn't checked systematically, but donors' levels deeper than 0.1 eV were 0.4 eV from measured ones on average, and anion vacancies' 0.6 eV; formation energies were 0.5 eV off for Schottky and Frenkel pairs, nearly all in halides, and a like calculation of neutral oxygen vacancies was 0.8 eV off. All those tests but the oxygen vacancies' had VASP's energies for the supercells, and not our DFT code's. The cells weren't relaxed again in our DFT code, which would usually change the energies only slightly."}, "notes": ["Charges from +2 to 0 were calculated, in a supercell of 54 atoms whose images lie 9.6 Å apart. There, at one mean-value k-point, away from Γ, VASP relaxed six defect structures with PBEsol, and then, with r²SCAN, the best at each charge that the defect held. A relaxation stops, often at its first step in the second functional, once it is predicted to gain under 4 meV more in the first or 8 meV in the second, and that gain is counted. One that runs out of steps may have up to 50 meV left. The size correction (after Kumagai and Oba) uses a static permittivity of 7.7 to 12.4 by axis.", "By these energies the crystal can't form from O₂ at 1000 K and 1 bar (−1.10 eV for O), so, of the growths that its competing phases allow, the one that needs the least of that gas is taken, whether or not it is the best. These energies put the crystal 20 meV per atom above its competing phases of other formulas, which is within the functional's error, so it is taken as level with them, which narrows the chemical potentials' range or fixes them. From its element at 0 K, whatever else that would form, it costs 7.01 eV less.", "Only its likeliest places were calculated, so a lower one may have been missed. Only the nearest neighbours are listed, so longer bonds may be left out. In such a compound of Bi, HSE06's gap may be too wide as well as too narrow, and the levels' depths err with it. The edges' error also passes into the formation energies of charged states, and of those with a shallow or localised carrier.", "The remaining notes are on the crystal's structure and ground state.", "The gap in r²SCAN is typically 20 to 30% too narrow, by our tests."], "caution": "Some of these results are doubtful; see the notes after them.", "structure": {"cell": {"a": 5.571, "c": 5.369}, "sites": [["Sr", "1a", 0, 0, 0], ["Bi", "2d", "1/3", "2/3", 0.5], ["O", "6k", 0.3706, 0, 0.2831]], "relaxed_in": "r²SCAN", "starting_structure": "a measured one from the Crystallography Open Database"}, "values": {"host_band_gap_eV": 2.77, "stable_charges": [2, 1], "further_charges_may_be_stable": true, "transition_levels": [{"charges": "+2/+1", "above_valence_band_eV": null, "below_conduction_band_eV": null}], "formation_energy_with_fermi_level_at_valence_band_top_eV": {"+2": -2.11, "+1": null}, "formation_energy_with_fermi_level_in_mid_gap_eV": 0.66, "growth_for_these_energies": {"chemical_potentials_from_elements_at_0_K_eV": {"Sr": -7.01}, "in_equilibrium_with": ["the phases into which the crystal would decompose, in its place", "solid BiO₂ from the Materials Project", "solid Sr₂Bi₂O₇ (structure by analogy)"]}}, "ground_state": {"method": "r²SCAN", "program": "our DFT code", "energy_above_hull_meV_per_atom": 21, "magnetic_order": "none"}, "notes_on_the_results": {"notes": ["Aligned by the mean electrostatic potential, HSE06's valence-band top lies 0.83 eV below r²SCAN's, and its conduction-band bottom 0.21 eV above r²SCAN's, whose gap is 1.73 eV with the supercell's settings. These values leave out spin–orbit coupling, which widens the ground state's gap by 0.04 eV. Unless it is said below, a deep level stays put while those edges move, so its depth changes by that edge's shift.", "The formation energies and levels are from single points in our DFT code with r²SCAN, at the same k-point, on the structures that VASP relaxed: the perfect cell's and the defect's at a charge of +2. The elements' energies are our DFT code's too, as the chemical potentials are. The structures, the spins, the orbitals that decide which states count, the trapped electron's binding and the band masses are VASP's. So are r²SCAN's own gap and band edges above.", "The level (+2/+1) isn't settled: at a charge of +1, the search for a trapped electron found only one that has at most a quarter of its orbital on any one atom, and whose depth this method can't give. Such a carrier can still be a small polaron that one atom shares with its neighbours. By r²SCAN or r²SCAN+rVV10, with the self-interaction taken out, most that we examined had over two thirds of their orbital on seven atoms. It isn't known whether the defect can turn negative.", "At a charge of +2, it has 6 O at 2.42 Å.", "These further numbers aren't settled. At a charge of +1 the search for a trapped electron found one that is bound by 0.70 eV, but only 22% of it lies on its leading atom. The distortion that traps the electron costs 0.93 eV, so that its light would peak at 1.14 eV.", "Whether a charge more negative than +1 is stable isn't known, since that turns on an energy that this method can't give.", "These numbers aren't settled, and are only for information. With the Fermi level at the valence-band top, the formation energy came out at 0.46 eV or less at a charge of +1 and 3.18 eV or less at 0. A bound isn't a run's energy, but that of the next charge with a weakly bound carrier added.", "With the Fermi level less than 1.05 eV above the valence-band top its energy is below zero, so it would form until it had pushed the Fermi level back.", "The remaining notes are on the crystal's structure and ground state.", "Learned potentials relaxed some other structures of this formula and put them higher, and DFT didn't calculate them, so one may still be lower."]}, "run_times": {"this_property": ["Our DFT code, r²SCAN single point, 3 runs: from 3 s (9 atoms, 80 k-points) to 21 s (54 atoms, 1 k-point) on 4 vCPUs, summing to 40 s.", "Our DFT code, HSE06 single point with band energies (9 atoms, 80 k-points, bands at 1 k-point): 21 s on 16 vCPUs (AMD EPYC).", "Our DFT code, r²SCAN single point with band energies (9 atoms, 150 k-points, bands at 4 k-points): 7 s on 4 vCPUs (AMD EPYC).", "Our DFT code, r²SCAN DFPT Γ-point phonons, permittivity and Born charges with their ground state (9 atoms, 5×5×5 k-mesh, further k-points of its own for the field's response): 19 s on 16 vCPUs (AMD EPYC).", "pydefect, finite-size charge corrections, 8 runs: 2 to 3 s each on 4 vCPUs (Intel Xeon), summing to 17 s.", "Its runs, timed or not, include those on the perfect crystal, and any on an element, but not those behind its hull of competing phases."]}}